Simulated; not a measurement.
{"formula": "GdVO3", "space_group": "Pc", "property": "band gap", "method": {"name": "HSE06, without phonons or spin–orbit coupling", "program": "dft", "known_error": "In our tests on 44 magnetic insulators of 3d metals, HSE06 missed the measured gap, mostly an edge of absorption, by 0.7 eV on average, and was usually too wide."}, "notes": ["Whether the gap is direct is judged in the zone of the magnetic cell, which is twice as large as the crystal's primitive cell and folds its bands.", "HSE06 can hold up moments and open a false gap in a compound that is really a metal, as many with one d electron or a mixed valence are.", "HSE06 with spin–orbit coupling isn't set up here for magnets.", "The remaining notes are on the crystal's structure and ground state.", "r²SCAN+U can choose the wrong magnetic order, or give one to a crystal that really has none.", "With a U, an order of the d orbitals can distort a crystal far more than it really does."], "caution": "The crystal's structure or ground state is in some doubt; see the notes after the results.", "structure": {"cell": {"a": 3.996, "b": 3.893, "c": 7.714, "beta": 90.51}, "sites": [["Gd", "2a", 0, 0.1117, 0], ["V", "2a", 0.4984, 0.4467, 0.2988], ["O", "2a", 0.4934, 0.4716, 0.0525], ["O", "2a", 0.4992, 0.0408, 0.815], ["O", "2a", 0.9974, 0.4175, 0.315]], "relaxed_in": "r²SCAN+U (U = 1 eV on V)", "starting_structure": "a calculated one from the Open Quantum Materials Database"}, "values": {"band_gap_eV": 2.05, "gap_type": "direct", "least_direct_gap_eV": 2.05, "band_gap_with_spin_orbit_eV": null, "sizes_of_the_largest_moments_within_atomic_spheres_μB": {"Gd": 6.89, "V": 1.41}}, "ground_state": {"method": "r²SCAN+U", "program": "dft", "energy_above_hull_meV_per_atom": 196, "band_gap_eV": 0.74, "magnetic_order": "antiferromagnetic"}, "notes_on_the_results": {"notes": ["The remaining notes are on the crystal's structure and ground state.", "The crystal's structure is within 0.1 Å of space group Pmc2_1.", "The crystal's relaxation began in space group P4mm with 5 atoms in the primitive cell, and didn't keep that symmetry.", "The crystal lies 196 meV per atom above another structure of this formula, one from the Materials Project in space group Pnma."]}, "run_times": {"this_property": ["HSE06 single point with band energies (20 atoms, 32 k-points, bands at 2 k-points, spin-polarised): 91 s on 16 vCPUs (AMD EPYC)."]}}